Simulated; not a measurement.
{"formula": "ZrAg4Zn5", "space_group": "P4/mmm", "property": "electric field gradients and quadrupole couplings", "method": {"name": "r²SCAN", "program": "dft", "known_error": "In our tests on 74 crystals, 83 quadrupole couplings of various elements lay typically 10% from the measured ones, and within 25% four times in five, though small ones can be far off."}, "caution": "Some of these results are doubtful; see the notes after them.", "values": {"sites": null}, "structure": {"cell": {"a": 3.063, "c": 17.126}, "sites": [["Zr", "1a", 0, 0, 0], ["Ag", "2g", 0, 0, 0.2092], ["Ag", "2g", 0, 0, 0.4034], ["Zn", "1d", 0.5, 0.5, 0.5], ["Zn", "2h", 0.5, 0.5, 0.1133], ["Zn", "2h", 0.5, 0.5, 0.3059]], "relaxed_in": "r²SCAN", "starting_structure": "a calculated one from the Alexandria database"}, "ground_state": {"method": "r²SCAN", "program": "dft", "energy_above_hull_meV_per_atom": 60, "magnetic_order": "none"}, "notes_on_the_results": {"notes": ["The gradients are for atoms at rest. Vzz is the tensor's principal value of largest size, in 10²¹ V/m², and η its asymmetry. C_Q is the size of eQVzz/h, for ⁶⁷Zn, which has spin 5/2 and Q = +122 mb (Stone, IAEA, INDC(NDS)-0833, 2021). A site's number counts its element's sites in the structure's order. None is given as a value, since a gradient at Zn didn't settle.", "The gradient at Zn1 didn't settle, since its Vzz of about +0.01 changes by 0.06 on a coarser mesh of k-points.", "At Zn2, Vzz = −1.25 along c and η = 0, so ⁶⁷Zn has C_Q = 3.70 MHz and its highest NQR line at 1.11 MHz.", "At Zn3, Vzz = −0.34 along c and η = 0, so ⁶⁷Zn has C_Q = 1.00 MHz and its highest NQR line at 0.301 MHz. A coarser mesh of k-points changes it by 9%.", "Vzz at other sites: Zr +3.14, Ag1 −0.32, Ag2 +1.33.", "At another element's site that isn't called unsure, a coarser mesh of k-points may change the gradient by up to a quarter, or by 0.04 × 10²¹ V/m² where it is small."]}, "run_times": {"this_property": ["r²SCAN single point with electric field gradients (10 atoms, 2,646 k-points): 28 s on 16 vCPUs (AMD EPYC).", "r²SCAN single point with electric field gradients (10 atoms, 1,156 k-points): 31 s on 4 vCPUs (AMD EPYC).", "Together these used 9.5 vCPU-minutes."]}}